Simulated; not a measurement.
{"formula": "Ni3Se2", "space_group": "R32", "property": "relaxed structure and formation energy", "method": {"name": "r²SCAN", "program": "dft", "known_error": "On compounds other than oxides and halides in our tests, it missed measured formation enthalpies by 0.06 eV per atom and volumes by 1.6% on average. Its competing phases and elements may have used any of our builds. Put on one zero, their energies agreed within 0.13 meV per atom in nine of ten, but about one magnetic run in fifty ended in another state."}, "notes": ["A learned potential took the relaxation's first steps, and DFT finished it. No distortion of lower symmetry was looked for, except any that an order of spins or orbitals brings, so the crystal may be unstable against one.", "The hull is built from a list of measured and predicted phases of these elements, in the same method. Most of those were relaxed by a learned potential and then loosely by DFT, which in a few left the potential's cell as it was.", "In our tests the cohesive energies of 22 transition metals missed by 0.4 eV per atom on average, and a compound carries its elements' errors in proportion.", "The states at the Fermi level are averaged over about 0.1 eV.", "The formation energy is relative to ferromagnetic fcc Ni and trigonal Se."], "structure": {"cell": {"a": 5.978, "c": 7.202}, "sites": [["Ni", "9d", 0.2473, 0, 0], ["Se", "6c", 0, 0, 0.2575]], "relaxed_in": "r²SCAN", "before_relaxation": {"source": "a measured one from the Crystallography Open Database", "space_group": "R32", "cell": {"a": 6.029, "c": 7.249}, "sites": [["Ni", "9d", 0.25, 0, 0], ["Se", "6c", 0, 0, 0.26]]}}, "values": {"formation_energy_eV_per_atom": -0.289, "energy_above_hull_meV_per_atom": 0, "cohesive_energy_eV_per_atom": 4.09, "band_gap_eV": 0.0, "states_at_fermi_level_per_eV_per_atom": 0.43, "unenhanced_sommerfeld_coefficient_mJ_per_K2_per_mol_of_atoms": 1.03, "density_g_per_cm3": 7.46, "volume_Å3_per_atom": 14.86, "magnetic_order": "none", "dimensions_of_bonding": 3, "is_polar": false, "nearest_neighbours_Å": {"Ni–Se": 2.36}, "neighbours": {"Ni": "4 Se (2 at 2.36 and 2 at 2.37 Å) and 4 Ni at 2.56 Å [NiSe₄ tetrahedron, angles 100 to 125°]", "Se": "6 Ni (3 at 2.36 and 3 at 2.37 Å)"}, "lowest_mixture_of_other_formulas": [{"formula": "NiSe", "space_group": "P6_3/mmc", "share_of_atoms": 0.8, "formation_energy_eV_per_atom": -0.348, "structure_is_from": "the Materials Project"}, {"formula": "Ni", "share_of_atoms": 0.2}], "energy_above_that_mixture_meV_per_atom": -10}, "measured": ["Measured at an unlisted temperature: a = 6.029 Å and c = 7.249 Å (Neues Jahrbuch für Mineralogie. Abhandlungen 94, 1147, 1960; COD 1540091). The relaxed volume is 2.3% smaller. In the measured cell, the relaxed fractional coordinates put every atom within 0.02 Å of its measured place.", "Measured: density 7.2 g/cm³ (rhombohedral, pycnometer).", "Measured: formation enthalpy -179.5 kJ/mol, or -0.3721 eV/atom (298.15 K, direct reaction calorimetry).", "Measured: volume 15.21 Å³/atom (diffraction)."], "notes_on_the_results": {"notes": ["Through its 4 Se, Ni shares edges with 4 Ni, and corners with 12 Ni (Ni–Se–Ni 112 to 125°).", "Learned potentials relaxed some other structures of this formula and put them higher, and DFT didn't calculate them. The nearest is in space group P2_1/m, and is estimated to lie about 75 meV per atom higher.", "The relaxed crystal is itself among the listed phases, one from the Materials Project, and the Materials Project or the COD lists a sample in its space group.", "No lower state came from starting with parallel spins."]}, "run_times": {"relaxation_and_ground_state": ["r²SCAN single point, 5 runs (5 atoms): from 8 s (128 k-points, spin-polarised) to 18 s (500 k-points, spin-polarised, light settings) on 4 vCPUs (AMD EPYC), summing to 61 s.", "r²SCAN relaxation (5 atoms, 9×9×9 k-mesh, 5 steps): 18 s on 4 vCPUs (AMD EPYC).", "r²SCAN single point with band energies (5 atoms, 686 k-points, bands at 301 k-points): 23 s on 4 vCPUs (AMD EPYC).", "Together these used 6.8 vCPU-minutes."]}}